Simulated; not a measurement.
{"formula": "Gd3Ni6Al2", "space_group": "Im-3m", "property": "plasma frequency and Fermi velocity", "method": {"name": "r²SCAN", "program": "The DFT code and BoltzTraP2 26.3.1", "known_error": "In our tests on 28 metals, its plasma frequencies missed the measured ones by 13% in the median and were mostly too high, most of all in the magnets Fe and FeSn, at 1.7 and 2.6 times the measured."}, "notes": ["BoltzTraP2 interpolated the bands from 165 irreducible k-points. The sums over the Fermi surface are at 300 K, without spin–orbit coupling. The plasma frequency is Drude's, unscreened. All electrons are taken to have one mean free path λ, which isn't calculated. Correlations that make electrons heavier are left out.", "These are the figures of the magnetic order that is given, and can change much with that order.", "The remaining notes are on the crystal's structure and ground state.", "r²SCAN can choose the wrong magnetic order in a metal."], "values": {"plasma_frequency_eV": 2.26, "rms_fermi_velocity_1e5_m_per_s": 3.03, "resistivity_times_mean_free_path_1e-16_ohm_m2": 31.0, "spin_polarisation_of_current_percent": -7}, "structure": {"cell": {"a": 8.914}, "sites": [["Gd", "12e", 0.2938, 0, 0], ["Ni", "24h", 0, 0.3329, 0.3329], ["Al", "8c", 0.25, 0.25, 0.25]], "relaxed_in": "r²SCAN", "starting_structure": "a measured one from the Crystallography Open Database"}, "ground_state": {"method": "r²SCAN", "program": "dft", "energy_above_hull_meV_per_atom": 0, "magnetic_order": "ferromagnetic"}, "notes_on_the_results": {"notes": ["The mean plasma frequency is 1.55 eV for the majority spin and 1.65 eV for the minority spin, which add in squares. In these sums the two spins have 0.22 and 0.12 states per eV and atom, with root-mean-square velocities of 2.58 and 3.72 × 10⁵ m/s. With one relaxation time, the current's spin polarisation is 7%, in favour of the minority spin."]}, "run_times": {"this_property": ["r²SCAN single point with band energies, 10 runs (22 atoms, 256 k-points, spin-polarised): from 30 s (bands at 16 k-points) to 2.5 min (bands at 160 k-points) on 16 vCPUs (Intel Xeon), summing to 15 min.", "BoltzTraP2, band interpolation and Boltzmann transport, 4 runs (22 atoms, 24 bands): from 6 s (35 irreducible k-points) to 8 s (165 irreducible k-points) on 4 vCPUs, summing to 28 s.", "Together these used 4.2 vCPU-hours."]}}